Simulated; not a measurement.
{"formula": "AgH4F5", "space_group": "I4_1/a", "property": "spin–orbit splittings at the band edges", "method": {"name": "r²SCAN with spin–orbit coupling", "program": "dft", "known_error": "In our tests on 11 semiconductors with no atom heavier than tellurium, r²SCAN's split-off energies were typically 5% under the measured ones (in Carrier and Wei, arXiv:cond-mat/0403409), while its gaps are usually too narrow, and its spin splittings have had only one test against measurement (Sakano et al., arXiv:1205.3005)."}, "notes": ["The bands, and so the gap, were made self-consistent with spin–orbit coupling, with no atom moved.", "The crystal has an inversion, which with time reversal keeps every level twofold, so no band's spins are split.", "The remaining notes are on the crystal's structure and ground state.", "r²SCAN puts Cu's and Ag's filled d levels too high, so such a compound's gap is typically 1 to 2 eV too narrow, and can close."], "values": {"r²SCAN_gap_without_the_coupling_eV": 3.5, "r²SCAN_gap_with_the_coupling_eV": 3.36, "valence_top_at": "Γ", "conduction_bottom_at": "Γ", "valence_spin_splitting_meV": 0, "valence_spin_splitting_coefficient_α_eV_Å": 0, "conduction_spin_splitting_meV": 0, "conduction_spin_splitting_coefficient_α_eV_Å": 0}, "structure": {"origin_choice": 2, "cell": {"a": 5.989, "c": 12.173}, "sites": [["Ag", "4a", 0, 0.25, 0.125], ["H", "16f", 0.1237, 0.0874, 0.6898], ["F", "4b", 0, 0.25, 0.625], ["F", "16f", 0.2115, 0.4813, 0.2679]], "relaxed_in": "r²SCAN", "starting_structure": "a guess, made by putting other elements into another crystal's structure, and relaxing or resizing it with learned potentials"}, "ground_state": {"method": "r²SCAN", "program": "dft", "energy_above_hull_meV_per_atom": 1, "magnetic_order": "none"}, "notes_on_the_results": {"notes": ["Without the coupling, neither edge is a threefold level that lies clear of the other bands, so no split-off energy is given."]}, "run_times": {"this_property": ["r²SCAN+SOC single point with band energies (20 atoms, 4×4×4 k-mesh, with a search for the band edges over many further k-points): 10 s on 16 vCPUs (Intel Xeon)."]}}